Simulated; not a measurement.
{"formula": "SiAs2", "space_group": "Pa-3", "property": "Bader charges", "method": {"name": "r²SCAN, with Bader's analysis of the density", "program": "our DFT code", "known_error": "In our tests on over 100 crystals, our DFT code's and VASP's mean charges of an element differed by 0.01 e in the median, and by about 0.3 e at most, in perchlorates, where our DFT code's match a calculation with all the electrons."}, "notes": ["A Bader charge is not an oxidation state: in a salt it's usually smaller, and in an alloy it also counts how the atoms share the space.", "Our own script averages the atoms' charges, and gives any maximum of the density on a bond between two like atoms of a non-metal or metalloid to those atoms.", "Electrons between the atoms, as in an electride, count as an atom's unless the density has a maximum there.", "The remaining notes are on the crystal's structure and ground state.", "A real form can lie above another if it is made at high pressure or temperature. DFT can also misrank two forms, as r²SCAN puts rutile above anatase, and hcp Co above bcc."], "caution": "The crystal's structure or ground state is in some doubt; see the notes after the results.", "structure": {"cell": {"a": 6.055}, "sites": [["Si", "4a", 0, 0, 0], ["As", "8c", 0.3853, 0.3853, 0.3853]], "relaxed_in": "r²SCAN", "starting_structure": "a calculated one from the Materials Project"}, "values": {"mean_charges_e": {"Si": 1.05, "As": -0.53}, "mean_basin_volumes_Å3": {"Si": 12.1, "As": 21.7}}, "ground_state": {"method": "r²SCAN", "program": "our DFT code", "energy_above_hull_meV_per_atom": 146, "magnetic_order": "none"}, "notes_on_the_results": {"notes": ["The remaining notes are on the crystal's structure and ground state.", "The crystal lies 146 meV per atom above another structure of this formula, one from the Materials Project in space group Pbam, whose strongest bonds, judged by their lengths, form layers."]}, "run_times": {"this_property": ["Our DFT code, r²SCAN single point with Bader charges (12 atoms, 432 k-points): 19 s on 4 vCPUs (AMD EPYC)."]}}